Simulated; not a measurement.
{"formula": "SnPO3F", "space_group": "P2_1/c", "property": "point defect", "of": {"defect": "N on O's site", "site": ["O", "4e", 0.3138, 0.1948, 0.5387]}, "method": {"name": "HSE06 supercell at one k-point, with the atoms held where r²SCAN+rVV10 left them after a search in PBEsol, and corrected for its size", "program": "VASP 6.6.1, with our DFT code for the band gap and the permittivities, and pydefect 0.10.1 for the correction", "known_error": "Only two deep acceptors' levels were checked, which were 0.06 and 0.13 eV deeper than measured."}, "notes": ["Only the nearest neighbours are listed, so longer bonds may be left out.", "The remaining notes are on the crystal's structure and ground state.", "The gap in r²SCAN+rVV10 is typically 20 to 30% too narrow, by our tests."], "caution": "Some of these results are doubtful; see the notes after them.", "values": {"host_band_gap_eV": 4.45, "stable_charges": [1, 0, -1], "transition_levels": [{"charges": "+1/0", "above_valence_band_eV": 0.93, "below_conduction_band_eV": 3.52}, {"charges": "0/-1", "above_valence_band_eV": 1.01, "below_conduction_band_eV": 3.45}]}, "structure": {"cell": {"a": 4.623, "b": 12.443, "c": 6.099, "beta": 98.1}, "sites": [["Sn", "4e", 0.0289, 0.1249, 0.2655], ["P", "4e", 0.4029, 0.6483, 0.8419], ["O", "4e", 0.2132, 0.7302, 0.7071], ["O", "4e", 0.2401, 0.5752, 0.9829], ["O", "4e", 0.3138, 0.1948, 0.5387], ["F", "4e", 0.4998, 0.5718, 0.6614]], "relaxed_in": "r²SCAN+rVV10", "starting_structure": "a calculated one from the Materials Project"}, "ground_state": {"method": "r²SCAN+rVV10", "program": "our DFT code", "energy_above_hull_meV_per_atom": 0, "magnetic_order": "none"}, "notes_on_the_results": {"notes": ["Charges from +1 to −1 were calculated, in a supercell of 96 atoms whose images lie 10.3 Å apart. There, at one mean-value k-point, away from Γ, VASP relaxed eleven defect structures with PBEsol, and then, with r²SCAN+rVV10, the best at each charge that the defect held. A relaxation stops, often at its first step in the second functional, once it is predicted to gain under 4 meV more in the first or 8 meV in the second, and that gain is counted. One that runs out of steps may have up to 50 meV left. The size correction (after Kumagai and Oba) uses a static permittivity of 7.8 to 8.9 by axis. Of three sites it is on the one that is lowest at a charge of −1, by 0.22 and 0.31 eV in PBEsol. Its other charges were started only there, and on another site its levels may differ.", "VASP then ran HSE06 on three of the defect's structures and on the perfect cell, with the atoms held. Those are the states that were stable in r²SCAN or might become so, and the hybrid hasn't tested any other charge. The valence-band top is the perfect cell's highest level, moved by r²SCAN's step from its k-point to the true top, and the gap of 4.5 eV is HSE06's by our DFT code. These values leave out spin–orbit coupling, which narrows the ground state's gap by 0.02 eV.", "As the Fermi level rises through the gap, the defect's charge goes from +1 to 0, then −1. (+1/0) lies 0.93 eV above the valence-band top and 3.52 eV below the conduction-band bottom. (0/−1) lies 1.01 eV above the valence-band top and 3.45 eV below the conduction-band bottom.", "Counting from the valence-band top, the study from r²SCAN+rVV10's energies, in the same gap, has (+1/0) at 0.69 eV; (0/−1) at 0.99 eV.", "At a charge of −1, it has 1 P at 1.57 Å and 2 Sn at 2.14 to 2.20 Å, where O had 1 P at 1.52 Å and 1 Sn at 2.16 Å, and one Sn atom has moved 0.7 Å towards the defect's site. At a charge of 0, with one unpaired electron and 50% of the atoms' spin on one Sn, it has 1 P at 1.60 Å and 2 Sn at 2.16 Å, where O had 1 P at 1.52 Å and 1 Sn at 2.16 Å, and lies 0.3 Å off the site. At a charge of +1, it has 1 P at 1.61 Å and 2 Sn at 2.03 to 2.19 Å, where O had 1 P at 1.52 Å and 1 Sn at 2.16 Å, and one Sn atom has moved 1.1 Å towards the defect's site.", "The charge 0 is stable by only 0.04 eV, which is within this method's error, so it may not be stable at all. In the study in r²SCAN, the last hole at a charge of +1 is bound hardly more deeply, if at all, than one that traps itself in the perfect crystal, which gains 0.72 eV with its self-interaction avoided. So it may belong or pass to the host, and that charge may not be stable. HSE06 often makes so wide a gap too narrow, by a few tenths of an eV or, in the widest, by over 2 eV, so levels may lie further from one edge or both than is given, and one just inside the true gap may be missed."]}, "run_times": {"this_property": ["Our DFT code, r²SCAN single point (24 atoms, 24 k-points): 14 s on 4 vCPUs (AMD EPYC).", "Our DFT code, r²SCAN single point (24 atoms, 112 k-points): 11 s on 16 vCPUs (AMD EPYC).", "Our DFT code, r²SCAN single point with band energies, 3 runs (24 atoms): from 7 s (24 k-points, bands at 24 k-points) to 13 s (56 k-points, bands at 4 k-points) on 16 vCPUs (AMD EPYC), summing to 33 s.", "Our DFT code, HSE06 single point with band energies (24 atoms, 18 k-points, bands at 1 k-point): 2.1 min on 16 vCPUs (AMD EPYC).", "Our DFT code, r²SCAN DFPT Γ-point phonons, permittivity and Born charges with their ground state (24 atoms, 24 k-points, further k-points of its own for the field's response): 65 s on 16 vCPUs (AMD EPYC).", "pydefect, finite-size charge corrections, 12 runs: 2 to 4 s each on 4 vCPUs (AMD EPYC), summing to 35 s.", "Its runs, timed or not, include those on the perfect crystal, and the semilocal search for the defect's structures."]}}